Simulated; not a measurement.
{"what": "The passage of one Kr atom from the gas through monolayer 1H-MoS₂ with a vacancy of one Mo and all its six S neighbours.", "series": ["Gases through monolayer 1H-MoS₂ with a vacancy of one Mo and all its six S neighbours (the gas changes)", "Kr through openings in monolayer 1H-MoS₂ (the opening changes)", "Kr through sheets with a vacancy of one metal and all its six chalcogen neighbours (the sheet changes)"], "method": "Plane-wave PAW DFT in VASP 6.6.1, with Gaussian smearing of 0.01 eV, and a correction of the energy for the cell's dipole. Structures, and every value that names no other method, are from r²SCAN+rVV10 on Γ alone, at its own lattice constant. Structures, paths and vibrations are on quicker settings (450 eV, coarser grids and softer datasets), and the values under energies are single points at 500 eV. At each minimum and top the next lower total moment was tried too. So was the next higher, if the free guest and the empty sheet have that much, if moments were opposed, or if the gap for turning a spin was under 1.2 eV. Where a low-lying state had two or more unpaired electrons on separate atoms, one start with those opposed was tried as well. The values of HSE06+D3(BJ), rev-vdW-DF2, RPBE+D3(0) are single points at those structures, from r²SCAN+rVV10's lowest spin state and any of another total within 0.4 eV, and not their own minima or saddles. D3 is added by the library dftd3, with no three-body term. Each value under energies includes the change that r²SCAN+rVV10 gave on a shifted 2×2 k-mesh. The periodic cell is neutral, with one guest, and the sheet free-standing, with no substrate or field. Spin is collinear, with no spin–orbit coupling. Energies are static, with no zero-point or thermal terms, except where they say so.", "search": "The learned potential PET-MAD-S 1.6 proposed the structures. It relaxed the gas from 36 random places and turns within the sheet, each at a fixed height and within 3.4 Å of the defect's middle, and from ten above it. From 3 of the lowest of those in which the gas and the sheet stayed whole, it pulled the gas out to both sides, which gave 3 whole ways through. r²SCAN+rVV10 followed the lowest from end to end, by our own optimiser: each image was relaxed across the path, with a spring to its proposed place, and the saddles of any highest humps were then converged with no spring. A saddle's order was tested only in the gas's own vibrations. Minima were relaxed in r²SCAN+rVV10 with every atom free and the cell fixed. No way was tried on which the gas comes out in pieces or changes atoms with the sheet, and reactions weren't searched for, so a lower route or minimum may exist.", "lab_check": "This kind missed four of its five marks against measurements, in r²SCAN+rVV10, one of them only for want of two rates. The barriers out of bilayer silica's cage for Ar, Kr and Xe are 1% under, 11% over and 22% over those that we infer from release temperatures on Ru (Zhong et al., Adv. Funct. Mater. 29, 1806583), so their rise from Ar to Xe is 57% too steep. Ten wells on graphene are 19% deeper in all than values scaled from graphite's, and neon's twice as deep. Three wells' heights are within 4%. Of twelve measured limits on rates through perfect sheets, ten are met, and for two we have no rate. We found no measured barrier for a known vacancy, boundary or hole, so those are unchecked.", "known_errors": "The search can miss a lower path or minimum. Eight random cases were searched again, harder and from another seed: seven gave the same within 2 meV, and one a top 16% higher. In cells 1.8 times as large, three cases on graphene and h-BN had tops and wells within 7%. The other functionals are at the main one's lattice constant, so part of their spread is strain. In graphene and h-BN, RPBE gains about 0.8 eV for each Å by which the sheet's bonds lengthen in all, which can be most of a low barrier, and rev-vdW-DF2 a third of that. On the chalcogenides that turns the relaxations' noise into up to 0.01 eV, or all of helium's well. ", "definitions": "Energies count from the free, relaxed gas and the empty sheet, unless they say otherwise. The path runs from above the sheet to below it. A height is that of the gas's centre of mass over the sheet's middle plane, as that lies about the opening. A well is a minimum in which the gas is whole, and none of its atoms lies within 1.2 times their covalent radii's sum of one of the sheet's. A minimum that fails that test counts as bonded, but for a noble gas's. The energy that is simply called the well's is that of the lowest before the path's first hump, or where the faces are alike, of any deeper one after its last, whose mirror image would come first. One within the opening is any between the first and last humps, and can lie outside the sheet. The contacts are the shortest, and the tightest for the atoms' covalent radii, and needn't be whole shells. An element's widening is the mean move, away from the gas and within the sheet's plane, of its atom that is nearest to the gas and any up to 0.3 Å further.", "empty_sheet": {"cell": "Mo26S48", "lattice_constant_A": 3.176, "faces_are_alike": true, "widest_straight_channel_radius_to_the_nuclei_A": 3.09, "cell_moment_muB": {"r²SCAN+rVV10": 6.0, "HSE06+D3(BJ)": 6.0, "rev-vdW-DF2": 6.0, "RPBE+D3(0)": 6.0}, "largest_opposed_moments_in_the_atoms'_spheres_muB": {"HSE06+D3(BJ)": [1.12, -0.21]}, "gap_between_the_cells_levels_at_Γ_eV": {"r²SCAN+rVV10": 0.27, "HSE06+D3(BJ)": 0.69}, "about": "It was relaxed from the lowest form that an earlier search, in our DFT code, had found from starts near the plain cut. One whose atoms have hopped to other sites could be lower.", "largest_move_as_the_opening_relaxed_A": 0.31}, "free_gas": {"moment_muB": 0}, "outcome": "In r²SCAN+rVV10 the cell's moment at the top isn't that of the empty sheet and the free gas, so the top and any rate assume that the spin changes freely on the way.", "energies": {"top_over_the_free_gas_eV": {"r²SCAN+rVV10": 0.6, "HSE06+D3(BJ)": 0.39, "rev-vdW-DF2": 0.36, "RPBE+D3(0)": 0.48}, "well_over_the_free_gas_eV": {"r²SCAN+rVV10": -0.182, "HSE06+D3(BJ)": -0.264, "rev-vdW-DF2": -0.168, "RPBE+D3(0)": -0.178}, "well_within_the_opening_over_the_free_gas_eV": {"r²SCAN+rVV10": 0.53, "HSE06+D3(BJ)": 0.38, "rev-vdW-DF2": 0.21, "RPBE+D3(0)": 0.4}, "top_over_the_well_eV": {"r²SCAN+rVV10": 0.78, "HSE06+D3(BJ)": 0.65, "rev-vdW-DF2": 0.53, "RPBE+D3(0)": 0.65}, "top_over_the_well_within_the_opening_eV": {"r²SCAN+rVV10": 0.07, "HSE06+D3(BJ)": 0.01, "rev-vdW-DF2": 0.157, "RPBE+D3(0)": 0.072}}, "agreement": {"top_over_the_free_gas": "The 4 functionals span 0.24 eV (40% of r²SCAN+rVV10's value), and agree on the sign.", "well_over_the_free_gas": "The 4 functionals span 0.096 eV (53% of r²SCAN+rVV10's value), and agree on the sign."}, "the_gas's_vibrations_per_cm": {"about": "Harmonic, with the sheet held still, and negative where imaginary. Those under about 100 are within the noise.", "at_the_top": [62, 77], "along_the_path": -55}, "what_zero_point_energy_would_add_to_the_top_eV": 0.009, "rates": {"about": "Passages a second through one opening, from the gas at 1 bar, by harmonic transition-state theory with no tunnelling: the prefactor times exp(−top/kT). The prefactor has the ideal gas's free energy, and its vibrations and zero-point energy, free and at the top, with the sheet held still and soft or imaginary modes taken as at least 50 cm⁻¹. It counts one saddle, however many alike there are, and assumes that the opening is empty, so it's rough, by a factor of ten or more. A method whose rate would exceed that at which the gas arrives at the channel is left out.", "at_25_C": {"the_gas's_entropy_J_per_mol_K": 164, "log10_of_arrivals_per_s": 8.7, "log10_of_the_prefactor_per_s": 6.3, "log10_of_the_rate_per_s": {"r²SCAN+rVV10": -3.9, "HSE06+D3(BJ)": -0.3, "rev-vdW-DF2": 0.2, "RPBE+D3(0)": -1.9}, "spread_in_decades": 4.1}, "at_400_C": {"the_gas's_entropy_J_per_mol_K": 181, "log10_of_arrivals_per_s": 8.5, "log10_of_the_prefactor_per_s": 6.4, "log10_of_the_rate_per_s": {"r²SCAN+rVV10": 1.9, "HSE06+D3(BJ)": 3.5, "rev-vdW-DF2": 3.7, "RPBE+D3(0)": 2.8}, "spread_in_decades": 1.8}}, "well_before_the_top": {"height_A": 3.43, "from_the_axis_A": 0.01, "closest_contacts_A": ["Kr to S 3.87", "Kr to S 3.88", "Kr to S 3.88", "Kr to Mo 4.62", "Kr to Mo 4.62", "Kr to Mo 4.62"], "bader_charge_e": -0.01, "largest_move_of_a_sheet_atom_A": 0.01, "cell_moment_muB": {"r²SCAN+rVV10": 6.0, "HSE06+D3(BJ)": 6.0, "rev-vdW-DF2": 6.0, "RPBE+D3(0)": 6.0}, "largest_opposed_moments_in_the_atoms'_spheres_muB": {"HSE06+D3(BJ)": [1.12, -0.2]}, "gap_between_the_cells_levels_at_Γ_eV": {"r²SCAN+rVV10": 0.26, "HSE06+D3(BJ)": 0.69}}, "well_within_the_opening": {"height_A": -0.01, "from_the_axis_A": 0.12, "closest_contacts_A": ["Kr to Mo 3.05", "Kr to Mo 3.05", "Kr to Mo 3.18", "Kr to Mo 3.19", "Kr to Mo 3.26", "Kr to Mo 3.27"], "bader_charge_e": -0.07, "widening_A": {"Mo": 0.07}, "largest_move_of_a_sheet_atom_A": 0.11, "cell_moment_muB": 0, "largest_opposed_moments_in_the_atoms'_spheres_muB": {"r²SCAN+rVV10": [0.68, -0.68], "HSE06+D3(BJ)": [1.1, -1.09], "rev-vdW-DF2": [0.28, -0.28], "RPBE+D3(0)": [0.34, -0.34]}, "gap_between_the_cells_levels_at_Γ_eV": {"r²SCAN+rVV10": 0.34, "HSE06+D3(BJ)": 0.85}}, "top_of_the_path": {"height_A": 0.96, "from_the_axis_A": 0.13, "closest_contacts_A": ["Kr to Mo 3.17", "Kr to Mo 3.22", "Kr to Mo 3.28", "Kr to Mo 3.38", "Kr to Mo 3.40", "Kr to Mo 3.44"], "bader_charge_e": -0.05, "widening_A": {"Mo": 0.07}, "largest_move_of_a_sheet_atom_A": 0.11, "cell_moment_muB": 0, "largest_opposed_moments_in_the_atoms'_spheres_muB": {"r²SCAN+rVV10": [0.8, -0.85], "HSE06+D3(BJ)": [1.18, -1.19], "rev-vdW-DF2": [0.34, -0.37], "RPBE+D3(0)": [0.42, -0.46]}, "gap_between_the_cells_levels_at_Γ_eV": {"r²SCAN+rVV10": 0.31, "HSE06+D3(BJ)": 0.73}, "energy_of_deforming_the_sheet_alone_eV": 0.17}, "path": {"about": "In r²SCAN+rVV10 on the quicker settings and the coarser mesh, with the smearing's entropy. Here energies count from the first image, in which the gas is already near the sheet, at about -0.11 eV from the free gas. The images include the saddles that were climbed. The others are only roughly relaxed, on springs, and can lie a few per cent over those. Of two humps that mirror each other only one was climbed. ", "images_height_A": [4.57, 4.03, 3.49, 2.95, 2.42, 1.88, 0.96, 0.81, 0.27, -0.27, -0.97, -1.34, -1.88, -2.42, -2.95, -3.49, -4.03, -4.57], "images_eV": [0.0, -0.04, -0.07, -0.04, 0.09, 0.34, 0.62, 0.62, 0.56, 0.56, 0.61, 0.61, 0.34, 0.09, -0.04, -0.07, -0.05, 0.0], "images_cell_moment_muB": [6.0, 6.0, 6.0, 6.0, 6.0, 6.0, 0.0, 2.0, 2.0, 2.0, 0.0, 6.0, 6.0, 6.0, 6.0, 6.0, 6.0, 6.0], "saddles": [{"height_A": 0.96, "eV": 0.62}, {"height_A": -0.97, "eV": 0.61}]}, "structures": {"about": "Cartesian positions in Å, from r²SCAN+rVV10, of the guest and then of 24 of the sheet's atoms about its way.", "cell": [[14.29, 8.25, 0.0], [-14.29, 8.25, 0.0], [0.0, 0.0, 17.0]], "empty": ["Mo 3.09 -0.19 0.00", "S 4.69 -0.92 1.57", "S 4.69 -0.92 -1.57", "S -2.93 1.67 1.52", "S -2.93 1.67 -1.52", "Mo -1.40 2.75 0.00", "S -1.55 4.52 1.56", "S -1.55 4.52 -1.56", "Mo 1.40 2.75 0.00", "S 2.93 1.67 1.52", "S 2.93 1.67 -1.52", "S 1.55 4.52 1.56", "S 1.55 4.52 -1.56", "Mo -1.74 -2.59 0.00", "S 0.00 -3.36 1.51", "S 0.00 -3.36 -1.51", "Mo 1.74 -2.59 0.00", "S 3.16 -3.60 1.58", "S 3.16 -3.60 -1.58", "S -3.16 -3.60 1.58", "S -3.16 -3.60 -1.58", "S -4.69 -0.92 1.57", "S -4.69 -0.92 -1.57", "Mo -3.09 -0.19 0.00"], "well_before_the_top": ["Kr 0.00 -0.01 3.43", "Mo 3.09 -0.20 0.00", "S 4.69 -0.92 1.57", "S 4.69 -0.92 -1.57", "S -2.93 1.67 1.52", "S -2.93 1.67 -1.52", "Mo -1.40 2.75 0.00", "S -1.55 4.52 1.56", "S -1.55 4.52 -1.56", "Mo 1.40 2.75 0.00", "S 2.93 1.67 1.52", "S 2.93 1.67 -1.52", "S 1.55 4.52 1.56", "S 1.55 4.52 -1.56", "Mo -1.73 -2.59 0.00", "S 0.00 -3.37 1.51", "S 0.00 -3.36 -1.51", "Mo 1.73 -2.59 0.00", "S 3.16 -3.60 1.57", "S 3.16 -3.60 -1.58", "S -3.16 -3.60 1.57", "S -3.16 -3.60 -1.57", "S -4.69 -0.92 1.57", "S -4.69 -0.92 -1.57", "Mo -3.09 -0.19 0.00"], "well_within_the_opening": ["Kr -0.10 -0.06 -0.01", "Mo 3.16 -0.22 0.00", "S 4.72 -0.94 1.59", "S 4.72 -0.94 -1.59", "S -2.91 1.67 1.50", "S -2.92 1.67 -1.51", "Mo -1.39 2.85 0.00", "S -1.54 4.56 1.59", "S -1.55 4.56 -1.59", "Mo 1.39 2.84 0.00", "S 2.93 1.69 1.50", "S 2.93 1.69 -1.50", "S 1.55 4.55 1.58", "S 1.55 4.55 -1.59", "Mo -1.83 -2.58 0.00", "S -0.01 -3.36 1.50", "S -0.01 -3.36 -1.51", "Mo 1.77 -2.63 0.00", "S 3.17 -3.62 1.59", "S 3.18 -3.62 -1.59", "S -3.19 -3.60 1.59", "S -3.19 -3.60 -1.59", "S -4.71 -0.96 1.59", "S -4.71 -0.96 -1.59", "Mo -3.15 -0.29 0.00"], "top_of_the_path": ["Kr 0.08 -0.10 0.97", "Mo 3.16 -0.27 0.04", "S 4.74 -0.96 1.62", "S 4.70 -0.96 -1.56", "S -2.95 1.72 1.49", "S -2.91 1.69 -1.51", "Mo -1.38 2.85 -0.01", "S -1.54 4.56 1.58", "S -1.54 4.56 -1.59", "Mo 1.38 2.86 0.00", "S 2.96 1.71 1.51", "S 2.88 1.65 -1.49", "S 1.54 4.57 1.59", "S 1.55 4.56 -1.59", "Mo -1.78 -2.63 0.01", "S 0.00 -3.44 1.52", "S 0.00 -3.33 -1.48", "Mo 1.81 -2.59 0.04", "S 3.20 -3.62 1.62", "S 3.18 -3.58 -1.56", "S -3.18 -3.62 1.59", "S -3.17 -3.61 -1.58", "S -4.72 -0.94 1.59", "S -4.72 -0.94 -1.59", "Mo -3.17 -0.22 -0.01"]}, "run_times": ["r²SCAN+rVV10 relaxations of the perfect sheet's unit in VASP, at eight lattice constants (3 atoms): 1,317 s on 8 vCPUs (AMD EPYC).", "r²SCAN+rVV10 relaxation in VASP, with any trials of other spin states, 5 runs (74 to 75 atoms): 4,662 to 9,173 s each on 32 vCPUs (AMD EPYC, Intel Xeon).", "a search for resting places and paths, by the learned potential PET-MAD-S 1.6 (75 atoms): 240 s on 8 vCPUs (AMD EPYC).", "r²SCAN+rVV10 relaxation of one image across its path, in VASP, 18 runs (75 atoms): 980 to 10,677 s each on 16 vCPUs (AMD EPYC, Intel Xeon).", "r²SCAN+rVV10 search for a saddle in VASP, with the guest's vibrations and any trials of other spin states there, 2 runs (75 atoms): 8,941 to 10,941 s each on 32 vCPUs (AMD EPYC).", "single points in VASP, with any trials of other spin states, by r²SCAN+rVV10, rev-vdW-DF2, RPBE+D3(0), 4 runs (74 to 75 atoms): 21,632 to 31,065 s each on 16 vCPUs (AMD EPYC, Intel Xeon).", "a hybrid's single point in VASP, with no result as it passed its time limit: 54,004 s on 32 vCPUs (Intel Xeon).", "single points in VASP, with any trials of other spin states, by r²SCAN+rVV10, HSE06+D3(BJ) (75 atoms): 24,736 s on 60 vCPUs (Intel Xeon).", "single points in VASP, with any trials of other spin states, by r²SCAN+rVV10, HSE06+D3(BJ), 3 runs (74 to 75 atoms): 24,275 to 31,167 s each on 32 vCPUs (AMD EPYC, Intel Xeon).", "single points in VASP, with any trials of other spin states, by r²SCAN+rVV10 (74 atoms): 12,209 s on 16 vCPUs (AMD EPYC).", "single points in VASP, with any trials of other spin states, by r²SCAN+rVV10, rev-vdW-DF2, RPBE+D3(0) (1 atoms): 195 s on 8 vCPUs (AMD EPYC).", "single points in VASP, with any trials of other spin states, by r²SCAN+rVV10, HSE06+D3(BJ) (1 atoms): 138 s on 8 vCPUs (Intel Xeon).", "single points in VASP, with any trials of other spin states, by r²SCAN+rVV10 (1 atoms): 73 s on 8 vCPUs (AMD EPYC)."]}